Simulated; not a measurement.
{"formula": "NiTaO4", "space_group": "P2/c", "property": "electronic permittivity and Born charges", "method": {"name": "HSE06 perturbation theory, with the ions held, on the structure from r²SCAN+U (U = 2.4 eV on Ni), in its magnetic order", "program": "dft", "known_error": "In our tests of HSE06 on 15 magnetic insulators, beside four in which it gave no value or didn't finish, the electronic permittivity was typically 6% from the measured one, and no crystal's mean error was much over 10%, except in two compounds of Eu, whose values were 20 and 51% too high."}, "notes": ["The indices and the reflectance, at normal incidence, hold well below the gap and above the vibrations, and the polarisability is by Clausius and Mossotti's relation. A single permittivity is a mean over directions, and the single index and the reflectance follow from the mean electronic permittivity. The principal indices are listed lowest first, and the birefringence is their spread.", "Tensors have x along a and y in the plane of a and b, and a Born tensor is that of the atom at its site's listed position, with a row for each direction of the field. An element's sites are numbered in the structure's order.", "The structure's stability wasn't tested in HSE06.", "The values leave out spin–orbit coupling.", "The remaining notes are on the crystal's structure and ground state.", "In our tests on oxides, the gap in r²SCAN with a U missed measured ones by 0.5 eV on average, and was about as often too wide as too narrow.", "r²SCAN+U can choose the wrong magnetic order, or give one to a crystal that really has none."], "caution": "Some of these results are doubtful; see the notes after them.", "values": {"electronic_permittivity": 6.71, "refractive_index": 2.59, "principal_refractive_indices": [2.334, 2.651, 2.769], "birefringence": 0.435, "reflectance_below_the_gap": 0.196, "electronic_polarisability_Å3_per_formula_unit": 9.75, "electronic_permittivity_tensor": [[7.12, 0, 0.96], [0, 7.03, 0], [0.96, 0, 6.0]], "born_charges_e": [{"site": "Ni", "mean": 3.13, "tensor": [[3.51, 0, 0.62], [0, 3.07, 0], [0.29, 0, 2.8]]}, {"site": "Ta", "mean": 7.38, "tensor": [[7.55, 0, -0.91], [0, 7.46, 0], [0.52, 0, 7.14]]}, {"site": "O1", "mean": -2.4, "tensor": [[-2.99, -1.88, 1.06], [-1.68, -2.4, 0.47], [0.6, 0.06, -1.82]]}, {"site": "O2", "mean": -2.85, "tensor": [[-2.54, -0.92, -0.91], [-1.21, -2.87, 0.17], [-1.0, 0.35, -3.16]]}]}, "structure": {"cell": {"a": 4.524, "b": 5.446, "c": 5.067, "beta": 93.75}, "sites": [["Ni", "2e", 0, 0.1481, 0.25], ["Ta", "2f", 0.5, 0.6829, 0.25], ["O", "4g", 0.231, 0.1034, 0.909], ["O", "4g", 0.2692, 0.3862, 0.4137]], "relaxed_in": "r²SCAN+U (U = 2.4 eV on Ni)", "starting_structure": "a calculated one from the Open Quantum Materials Database"}, "ground_state": {"method": "r²SCAN+U", "program": "dft", "energy_above_hull_meV_per_atom": 100, "magnetic_order": "ferromagnetic"}, "notes_on_the_results": {"notes": ["Where the gap without exact exchange is narrow or closed, as it is here, HSE06's electronic permittivity can be far off.", "The remaining notes are on the crystal's structure and ground state.", "Another structure of this formula, one built by analogy with a form of FeTaO₄, in space group I4_1md, lies 10 meV per atom below the crystal."]}, "run_times": {"this_property": ["HSE06 single point (12 atoms, 60 k-points, spin-polarised): 2.0 min on 16 vCPUs (Intel Xeon).", "HSE06 DFPT permittivity and Born charges with their ground state (12 atoms, 60 k-points, further k-points of its own for the field's response, spin-polarised): 4.5 min on 16 vCPUs (AMD EPYC).", "Together these used 1.7 vCPU-hours."]}}